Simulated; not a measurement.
{"formula": "C14H10F2N2", "space_group": "P2_1/c", "property": "spin–orbit splittings at the band edges", "method": {"name": "r²SCAN with spin–orbit coupling", "program": "dft", "known_error": "In our tests on 11 semiconductors with no atom heavier than tellurium, r²SCAN's split-off energies were typically 5% under the measured ones (in Carrier and Wei, arXiv:cond-mat/0403409), while its gaps are usually too narrow, and its spin splittings have had only one test against measurement (Sakano et al., arXiv:1205.3005)."}, "notes": ["The bands, and so the gap, were made self-consistent with spin–orbit coupling, with no atom moved.", "The crystal has an inversion, which with time reversal keeps every level twofold, so no band's spins are split.", "The remaining notes are on the crystal's structure and ground state.", "In a crystal of molecules, the gap in r²SCAN+rVV10 was typically 35 to 45% narrower than by G₀W₀ in our tests."], "values": {"r²SCAN_gap_without_the_coupling_eV": 2.41, "r²SCAN_gap_with_the_coupling_eV": 2.41, "valence_top_at": "Γ", "conduction_bottom_at": "Γ", "valence_spin_splitting_meV": 0, "valence_spin_splitting_coefficient_α_eV_Å": 0, "conduction_spin_splitting_meV": 0, "conduction_spin_splitting_coefficient_α_eV_Å": 0}, "structure": {"cell": {"a": 3.684, "b": 13.521, "c": 10.727, "beta": 90.34}, "sites": [["C", "4e", 0.0641, 0.1695, 0.2648], ["C", "4e", 0.107, 0.2298, 0.7848], ["C", "4e", 0.1842, 0.1061, 0.3573], ["C", "4e", 0.2731, 0.1939, 0.8936], ["C", "4e", 0.3223, 0.0882, 0.9084], ["C", "4e", 0.3457, 0.1382, 0.4671], ["C", "4e", 0.3924, 0.2387, 0.4842], ["H", "4e", 0.0601, 0.64, 0.3193], ["H", "4e", 0.0127, 0.1777, 0.7148], ["H", "4e", 0.2139, 0.0399, 0.8356], ["H", "4e", 0.4342, 0.0851, 0.5364], ["H", "4e", 0.4782, 0.7335, 0.4321], ["N", "4e", 0.4913, 0.0511, 0.0028], ["F", "4e", 0.1408, 0.0074, 0.3406]], "relaxed_in": "r²SCAN+rVV10", "starting_structure": "a measured one from the Crystallography Open Database"}, "ground_state": {"method": "r²SCAN+rVV10", "program": "dft", "energy_above_hull_meV_per_atom": 338, "magnetic_order": "none"}, "notes_on_the_results": {"notes": ["Without the coupling, neither edge is a threefold level that lies clear of the other bands, so no split-off energy is given.", "The remaining notes are on the crystal's structure and ground state.", "Its volume ends 8% smaller than in the measured structure from which it began. The calculation leaves out thermal and zero-point expansion."]}, "run_times": {"this_property": ["r²SCAN single point, 2 runs (56 atoms): 7 s (20 k-points) and 13 s (90 k-points) on 16 vCPUs (AMD EPYC).", "r²SCAN single point with band energies, 2 runs (56 atoms, 20 k-points): 10 s (bands at 25 k-points) and 11 s (bands at 40 k-points) on 16 vCPUs (AMD EPYC).", "r²SCAN+SOC single point with band energies (56 atoms, 20 k-points, with a search for the band edges over many further k-points): 22 s on 16 vCPUs (AMD EPYC).", "Together these used 17 vCPU-minutes."]}}